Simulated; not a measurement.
{"formula": "FrRb2H3", "space_group": "P-3m1", "property": "relaxed structure and formation energy", "method": {"name": "r²SCAN+rVV10", "program": "dft", "known_error": "On compounds with a large volume per atom in our tests, it missed measured formation enthalpies by 0.06 eV per atom and volumes by 1.7% on average."}, "notes": ["A learned potential took the relaxation's first steps, and DFT finished it. No distortion of lower symmetry was looked for, except any that an order of spins or orbitals brings, so the crystal may be unstable against one.", "The values with spin–orbit coupling rest on a further run, with no atom moved. All the others leave it out.", "The hull is built from a list of measured and predicted phases of these elements, in the same method. Most of those were relaxed by a learned potential and then loosely by DFT, which in a few left the potential's cell as it was.", "The formation energy leaves out zero-point energy, which matters with so much hydrogen.", "A label such as H1 counts that element's sites, in the structure's order.", "The formation energy is relative to bcc Fr (a calculated form, as the solid has never been made), bcc Rb and H₂ molecules.", "Our list of phases has no other structure of this formula, so none was compared.", "Nearly all the compounds of Fr from which the hull is built are copies of like elements' compounds, so a missing competing phase is likelier than usual.", "Francium has no stable isotope, so this crystal is radioactive.", "The gap in r²SCAN+rVV10 is typically 20 to 30% too narrow, by our tests."], "structure": {"cell": {"a": 4.307, "c": 10.609}, "sites": [["Fr", "1a", 0, 0, 0], ["Rb", "2d", "1/3", "2/3", 0.3414], ["H", "1b", 0, 0, 0.5], ["H", "2d", "1/3", "2/3", 0.8148]], "relaxed_in": "r²SCAN+rVV10", "before_relaxation": {"source": "a guess, made by putting other elements into another crystal's structure, with its cell estimated from like compounds, by learned potentials and a fit to DFT's volumes", "space_group": "P-3m1", "cell": {"a": 4.343, "c": 10.684}, "sites": [["Fr", "1a", 0, 0, 0], ["Rb", "2d", "1/3", "2/3", 0.3401], ["H", "1b", 0, 0, 0.5], ["H", "2d", "1/3", "2/3", 0.8174]]}}, "values": {"formation_energy_eV_per_atom": -0.255, "energy_above_hull_meV_per_atom": 6, "band_gap_eV": 2.62, "gap_is_direct": true, "least_direct_gap_eV": 2.62, "density_g_per_cm3": 3.87, "volume_Å3_per_atom": 28.4, "magnetic_order": "none", "formation_energy_with_spin_orbit_eV_per_atom": -0.257, "band_gap_with_spin_orbit_eV": 2.61, "least_direct_gap_with_spin_orbit_eV": 2.61, "dimensions_of_bonding": 3, "is_polar": false, "nearest_neighbours_Å": {"Rb–H": 2.99, "Fr–H": 3.17}, "neighbours": {"Fr": "6 H at 3.17 Å [FrH₆ octahedron, angles 86 to 94°]", "Rb": "6 H (3 at 2.99 and 3 at 3.00 Å) [RbH₆ octahedron]", "H1": "6 Rb at 3.00 Å", "H2": "3 Rb at 2.99 Å and 3 Fr at 3.17 Å"}, "lowest_mixture_of_other_formulas": [{"formula": "RbH", "space_group": "Fm-3m", "share_of_atoms": 0.667, "formation_energy_eV_per_atom": -0.279, "structure_is_from": "the Materials Project"}, {"formula": "FrH", "space_group": "Fm-3m", "share_of_atoms": 0.333, "formation_energy_eV_per_atom": -0.226, "structure_is_by_analogy": true}], "energy_above_that_mixture_meV_per_atom": 6}, "notes_on_the_results": {"notes": ["The relaxed crystal is itself among the listed phases, one built by analogy with a form of CsRb₂H₃.", "No moments survive from a start with parallel spins.", "The band gap is direct, at A. The conduction bands are as low at L, to within 0.01 eV."]}, "run_times": {"relaxation_and_ground_state": ["The learned potential PET-MAD, first guess at the structure, which DFT may not use (6 atoms): 10 s on 4 vCPUs (Intel Xeon).", "r²SCAN+rVV10 single point, 2 runs (6 atoms): 12 s (50 k-points) and 35 s (81 k-points, spin-polarised) on 4 vCPUs (Intel Xeon).", "r²SCAN+rVV10 relaxation (6 atoms, 81 k-points, 6 steps): 57 s on 4 vCPUs (Intel Xeon).", "r²SCAN+rVV10 relaxation (6 atoms, 243 k-points, 2 steps): 4 s on 16 vCPUs (AMD EPYC).", "r²SCAN+rVV10 single point with band energies, 2 runs (6 atoms, 81 k-points): 8 s (bands at 59 k-points) and 8 s (bands at 11 k-points) on 4 vCPUs (Intel Xeon).", "r²SCAN+rVV10+SOC single point with band energies (6 atoms, 50 k-points, bands at 7 k-points): 43 s on 4 vCPUs (Intel Xeon).", "Together these used 13 vCPU-minutes."]}}